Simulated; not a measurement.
{"formula": "Au7Zn2Ga2", "space_group": "C2/m", "property": "orbital make-up of the electronic states", "method": {"name": "r²SCAN, with Löwdin's projections of the states", "program": "our DFT code", "known_error": "In our tests on 61 crystals, our DFT code and VASP agreed within 0.05 eV on a centre and 1 point on a share nine times in ten, but another choice of orbitals often changes a share by 10 to 60% of itself, and typically moves a centre by 0.1 eV, or by 0.3 for an early metal's d and 0.7 for a metal's p."}, "notes": ["Our DFT code projects the states on free atoms' orbitals, made orthogonal by Löwdin's method, and our own script averages over energy, so counts and shares are approximate.", "A shell's centre is the mean energy of the middle 80% of its filled states, over all its element's atoms, and its marks are the means around their 10% and 90% points. Its count includes its share of the bonds, so a formally empty shell has one too.", "In our tests against measurement (in arXiv:1505.05245 and arXiv:2007.11150), r²SCAN put the d states of Zn and Cd 1.6 to 3.2 eV too high.", "Energies are from the Fermi level, and states are counted down to −12 eV, or −17 for Zn 3d, Ga 4s and Ga 4p. A shell may have gaps between its marks, so its centre is a mean and needn't be a level. Weight in a distant band can pull a mark far out, and the centre too.", "Densities of states are of both spins, and are converged to about 5%, except beside narrow peaks and in dips. Those at the Fermi level are averaged over about 0.1 eV, so beside a steep edge they take in its tail.", "These states are calculated without spin–orbit coupling, which would split Au 5d."], "caution": "Some of these results are doubtful; see the notes after them.", "structure": {"cell": {"a": 6.037, "b": 9.525, "c": 6.969, "beta": 101.57}, "sites": [["Au", "2a", 0, 0, 0], ["Au", "4i", 0.4412, 0, 0.2165], ["Au", "8j", 0.1878, 0.2539, 0.1946], ["Zn", "4h", 0, 0.3099, 0.5], ["Ga", "4i", 0.1174, 0, 0.6661]], "relaxed_in": "r²SCAN", "starting_structure": "a calculated one from the Alexandria database"}, "values": {"filled_shells": {"Au 5d": {"electrons_per_atom": 9.7, "centre_eV": -4.71, "lower_mark_eV": -6.6, "upper_mark_eV": -3.1}, "Zn 3d": {"electrons_per_atom": 10.0, "centre_eV": -7.73, "lower_mark_eV": -8.0, "upper_mark_eV": -6.6}, "Ga 4s": {"electrons_per_atom": 1.4, "centre_eV": -6.63, "lower_mark_eV": -9.5, "upper_mark_eV": -1.7}, "Ga 4p": {"electrons_per_atom": 2.4, "centre_eV": -3.93, "lower_mark_eV": -7.8, "upper_mark_eV": -0.6}}, "states_at_the_fermi_level_per_eV_per_atom": 0.28, "mean_states_per_eV_per_atom_in_ranges_from_the_fermi_level": {"−1.5 to 0 eV": 0.29, "−0.3 to 0 eV": 0.28, "0 to 0.3 eV": 0.27, "0 to 1.5 eV": 0.27}, "shares_at_the_fermi_level_percent": {"Ga 4p": 27, "Au 5d": 19, "Ga 4s": 4, "the rest": 50}, "states_at_the_fermi_level_per_eV_per_atom_of_its_element": {"Au 5d": 0.084, "Zn 3d": 0.005, "Ga 4s": 0.057, "Ga 4p": 0.43}}, "ground_state": {"method": "r²SCAN", "program": "our DFT code", "energy_above_hull_meV_per_atom": 73, "magnetic_order": "none"}, "notes_on_the_results": {"notes": ["Within 1.5 eV of the Fermi level the density of states, per eV and atom and averaged over about 0.1 eV, is highest (0.34) at −0.80 eV. Within 1.5 eV of the Fermi level it is lowest (0.23) at +0.35 eV.", "The rest of the states lies in shells that aren't named, such as most elements' outer s, or in no orbital, as between the atoms. At the Fermi level it is so large that the named shells are a poor description. Most metals' empty p shells aren't projected on, so their neighbours' counts and shares take in part of that weight."]}, "run_times": {"this_property": ["Our DFT code, r²SCAN single point with density of states (11 atoms, 245 k-points, 1,690-point k-mesh for the density of states): 97 s on 16 vCPUs (Intel Xeon)."]}}